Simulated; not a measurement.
{"step": "Co(EtCp)* + H* → Co* + EtCpH*", "abbreviations": {"EtCpH": "1-ethylcyclopentadiene, C7H10", "EtCp": "ethylcyclopentadienyl, C7H9"}, "face": "CoSi₂(110)", "about": "Part of a network of reactions for the thermal atomic layer deposition of CoSi2 on itself. The slab was cut from the crystal at rev-vdW-DF2's lattice (a = 5.349 Å), and is 7.6 Å thick, with its lowest 60% of atoms held and Co and Si outermost. In rev-vdW-DF2 its surface energy is 16% above that of the lowest face that was tried, (111), at chemical potentials midway between those of the film's equilibria with its two neighbouring solids. In rev-vdW-DF2's tests of this slab with Cl, CO and an adatom, a finer k-mesh than the energies' moved an energy of adsorption by up to 0.03 eV (1.8%), a wider cell (where the site was the same) by 0.02 eV (1.3%), and more held layers by 0.03 eV (1.8%), where the percentages are of those energies' mean size.", "method": "Plane-wave PAW DFT in our DFT code. rev-vdW-DF2 made the structures and vibrations, from starts that learned potentials proposed, and r²SCAN+rVV10, optB88-vdW and RPBE are single points on those structures. optB88-vdW is close kin to rev-vdW-DF2, so their agreement shows little, and RPBE has no dispersion, so it binds large fragments too weakly. A star marks what is adsorbed. Each fragment is alone in its cell on a clean face, where a film that grows is crowded and rough. Energies are electronic, with no zero-point energy unless they say so. The slab is Co30Si60, with its lowest 54 atoms held, in a cell of 1.21 nm² by 27.5 Å, with a dipole correction. Its k-mesh is 2×2 shifted for structures and 3×3 shifted for energies, which are extrapolated from a Gaussian smearing of 0.2 eV. Each energy had a search for lower electronic states. rev-vdW-DF2's also tested for a magnet, and the other methods have spin only where it found one. Wavenumbers are with the slab held still, so by the reduced mass the stretch of a bond to one of its atoms is too low, by up to about half where that atom is much the lighter. Reactants and products are each at their lowest found, and apart, from runs that aren't among those timed here. Atoms count as bonded within 1.22 times the sum of their covalent radii plus 0.1 Å, and hollows of different stacking aren't told apart.", "search": "The learned potential PET-MAD began 32 scans, and refined the lowest, which it also tried at 24 other places. Another learned potential climbed from 32 copies of the lowest tops. DFT tried 2 of the lowest paths, and a lower one may exist. Moves between sites and conformers are taken to be faster than the step. One calculator jumped between all these structures, which is the likely cause of any warning on its trajectory's energy.", "known_errors": ["Against 15 barriers of small molecules on Ru, Rh, Ir and NiAl, derived from measurements (three are those of functionals that match molecular beams, one of them RPBE), the mean absolute error was 0.41 eV (46% of the mean size) in rev-vdW-DF2, 0.50 (55%) in r²SCAN+rVV10, 0.35 (39%) in optB88-vdW and 0.16 (18%) in RPBE. On average rev-vdW-DF2 put the 7 from the gas 0.56 eV (77%) too low, the 5 splittings on the surface 0.29 eV (31%) too low and the 3 recombinations 0.28 eV (22%) too high. In rev-vdW-DF2, 29 differences between them of over 0.2 eV (0.87 on average) were 58% off, and 86% had the right sign. So rev-vdW-DF2 missed our pass mark (0.2 eV and 25%, with differences under 50% off and 85% right in sign). RPBE met it. Trends between faces are barely tested. No measured case had a halogen, a precursor or a large ligand, or was on Mo or a silicide.", "In all 26 whole reactions that were checked against tabulated enthalpies (of metal halides, carbonyls and RuO₄), all four methods put the way from the gaseous precursor to the film too far uphill, by a mean 1.6 to 1.9 eV a molecule (47% to 57% of the mean size). Their spread doesn't show this error, and how it's shared among the steps is unknown.", "A random 162 steps were searched again on PET-MAD alone, about three times as hard and from another seed. In rev-vdW-DF2 its top was over 0.1 eV lower (about 14% of a typical barrier) in 24, and that much higher in 11. Only 10 of the lower ones were converged saddles that lead to the products, and those were at most 0.5 eV lower.", "As a test of the program alone, VASP made r²SCAN+rVV10 single points on the same structures for 1099 steps of smaller fragments without spin. Its barriers differed from our DFT code's by a mean 0.004 eV (0.6% of their mean size), and by at most 0.03."], "outcome": "The top is a saddle that was converged on DFT's forces, with a negative curvature along its mode. DFT relaxations from its two sides gave the structures before and after it. Those could stop at 0.05 eV/Å, so either may be a shelf and no true minimum.", "top_above_the_reactants_eV": {"rev-vdW-DF2": 0.81, "r²SCAN+rVV10": 1.01, "optB88-vdW": 1.02, "RPBE": 1.1, "range": "0.29 eV, 29% of their mean size (0.21 eV without RPBE)"}, "reaction_energy_eV": {"rev-vdW-DF2": -0.58, "r²SCAN+rVV10": -0.55, "optB88-vdW": -0.5, "RPBE": 0.03, "range": "0.61 eV, 147% of their mean size (0.08 eV without RPBE)", "signs": "too near zero to tell"}, "rates": {"about": "By transition-state theory, at kT/h over the highest in free energy of the top and the two sides, with no tunnelling, diffusion or count of equivalent paths. Where two fragments meet, a constant is per site, and is to be multiplied by both coverages. The adsorbate's atoms vibrate harmonically on a rigid slab, with imaginary modes and those under 50 cm⁻¹ raised to that, which understates the entropy of what is loosely bound.", "°C": [200, 300, 400], "forward": {"rev-vdW-DF2_zero_point_change_to_the_top_eV": -0.14, "rev-vdW-DF2_prefactor_over_the_top_at_300_°C_per_s": "8.5e+12", "log10_rate_constant_per_s": {"rev-vdW-DF2": [5.6, 7.0, 8.0], "r²SCAN+rVV10": [3.5, 5.2, 6.5], "optB88-vdW": [3.4, 5.1, 6.3], "RPBE": [2.5, 4.4, 5.8], "range": [3.1, 2.6, 2.2], "range_without_RPBE": [2.2, 1.9, 1.7]}}, "backward": {"rev-vdW-DF2_zero_point_change_to_the_top_eV": -0.19, "rev-vdW-DF2_prefactor_over_the_top_at_300_°C_per_s": "6.2e+14", "log10_rate_constant_per_s": {"rev-vdW-DF2": [1.8, 4.2, 5.9], "r²SCAN+rVV10": [0.0, 2.8, 4.7], "optB88-vdW": [0.4, 3.0, 4.9], "RPBE": [5.2, 7.0, 8.3], "range": [5.2, 4.2, 3.6], "range_without_RPBE": [1.8, 1.4, 1.2]}}}, "in_rev-vdW-DF2": {"apart": {"Co(EtCp)*": "Co to 2 Co and 2 Si", "H*": "H to 1 Co and 1 Si", "Co*": "Co to 4 Co and 6 Si", "EtCpH*": "C to 1 Si (×4)"}, "along_the_path": {"before": {"eV_against_the_top_on_the_structures_mesh": -0.61, "parting_Co1–C16_Å": 2.14, "forming_C10–H18_Å": 2.62, "bonded": "Co to 4 Co and 6 Si; C to 1 Co (×2); H to 1 Co and 1 Si"}, "top": {"eV_against_the_top_on_the_structures_mesh": 0.0, "parting_Co1–C16_Å": 2.25, "forming_C10–H18_Å": 1.47, "bonded": "Co to 4 Co and 6 Si; C to 1 Co (×2)"}, "after": {"eV_against_the_top_on_the_structures_mesh": -0.71, "parting_Co1–C16_Å": 3.45, "forming_C10–H18_Å": 1.11, "bonded": "Co to 4 Co and 6 Si; C to 1 Co (×2)"}}, "at_the_top": {"bonds_to_the_slab_Å": {"Co1–Si(s)": [2.35, 2.37, 2.45, 2.46, 2.48, 2.51], "Co1–Co(s)": [2.63, 2.66, 2.71, 2.74], "C12–Co(s)": [2.25], "C14–Co(s)": [2.17]}, "own_bonds_Å": {"C2–C6": 1.53, "C6–C9": 1.49, "C9–C10": 1.43, "C10–C12": 1.48, "C12–C14": 1.43, "Co1–C16": 2.25, "C9–C16": 1.43, "C14–C16": 1.48}, "bader_charge_e": -0.28, "bader_charges_e": {"Co1": -0.03, "C2": 0.03, "C6": 0.04, "C9": -0.02, "C10": -0.09, "C12": -0.12, "C14": -0.14, "C16": -0.14}, "work_function_eV": {"clean": 5.09, "with_it": 4.29}, "d_band_centre_of_the_bonded_atoms_when_clean_eV": -1.32, "largest_move_of_a_slab_atom_Å": 0.2, "wavenumbers_cm-1": "1070i 47 66 93 107 122 159 177 197 217 225 250 292 371 428 526 561 595 698 739 769 781 800 884 896 927 962 966 976 1040 1046 1050 1116 1155 1195 1237 1285 1290 1329 1363 1365 1386 1426 1450 1454 2727 2941 2944 3005 3018 3056 3073 3088 3116", "structure_Å": "Co1 0.00 0.00 0.12; C2 -1.22 3.35 3.99; H3 -0.61 4.23 4.24; H4 -2.10 3.71 3.43; H5 -1.58 2.90 4.93; C6 -0.40 2.35 3.17; H7 -0.07 2.87 2.24; H8 0.54 2.09 3.68; C9 -1.12 1.11 2.78; C10 -2.54 0.99 2.68; H11 -3.22 1.56 3.32; C12 -2.84 -0.40 2.30; H13 -3.77 -0.91 2.57; C14 -1.60 -1.08 2.14; H15 -1.46 -2.13 2.40; C16 -0.51 -0.09 2.31; H17 0.49 -0.38 2.63; H18 -2.84 1.83 1.51; Co(s) -0.55 1.67 -1.87; Co(s) 0.67 -1.79 -1.84; Si(s) 1.39 0.39 -1.93; Si(s) -1.27 -0.55 -1.90; Co(s) -2.45 -0.95 0.15; Co(s) 2.59 0.79 -0.01; Si(s) -1.96 1.27 -0.18; Si(s) -0.63 -2.39 -0.06; Si(s) 0.81 2.22 -0.05; Si(s) 2.00 -1.43 0.04"}}, "run_times": ["a search for a fragment's poses with the learned potential PET-MAD (107 atoms): 905 s on 16 vCPUs (AMD EPYC).", "a search for a step's saddles with the learned potential PET-MAD (108 atoms): 2,913 s on 16 vCPUs (AMD EPYC).", "rev-vdW-DF2 search for a saddle and its ends in our DFT code, with the learned potential PET-MAD choosing the steps, 2 runs (108 atoms): 729 to 1,278 s each on 16 vCPUs (AMD EPYC, Intel Xeon).", "rev-vdW-DF2 relaxation of a slab in our DFT code (90 atoms): 25 s on 16 vCPUs (AMD EPYC).", "rev-vdW-DF2 single point on a slab in our DFT code, with a search for lower electronic states, 3 runs (90 to 108 atoms): 54 to 509 s each on 16 vCPUs (AMD EPYC, Intel Xeon).", "r²SCAN+rVV10 single point on a slab in our DFT code, with a search for lower electronic states, 2 runs (90 to 108 atoms): 156 to 262 s each on 16 vCPUs (AMD EPYC, Intel Xeon).", "optB88-vdW single point on a slab in our DFT code, with a search for lower electronic states, 2 runs (90 to 108 atoms): 56 to 86 s each on 16 vCPUs (AMD EPYC).", "RPBE single point on a slab in our DFT code, with a search for lower electronic states, 2 runs (90 to 108 atoms): 65 to 174 s each on 16 vCPUs (AMD EPYC, Intel Xeon).", "searches for saddles and their ends with a learned potential, and not DFT (108 atoms): 18 s on one shared H100.", "rev-vdW-DF2 force constants of an adsorbate by finite differences in our DFT code, 3 runs (108 atoms): 617 to 1,075 s each on 16 vCPUs (AMD EPYC, Intel Xeon)."]}